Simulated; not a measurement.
{"material": "PtTeSe on SiH", "family": "stacked monolayers of unlike semiconductors", "design": {"first": "SiH", "second": "PtTeSe"}, "what": "The band offsets of one monolayer on another. The barrier for an electron is the second sheet's conduction edge less the first's, and for a hole the first's valence edge less the second's. Where a sheet's two faces are of different elements, the one named last faces the other sheet. A polar sheet's free structure may be given either way up. No sheet's stability was tested. Structures are Cartesian, in Å.", "method": "Each free sheet is relaxed in r²SCAN+rVV10 within its structure type, after a rough relaxation in PBEsol. Its band edges against the vacuum are HSE06's, with r²SCAN's shift by spin–orbit coupling. A slightly strained common cell, relaxed in r²SCAN+rVV10, adds the dipole that joining makes. It stands for a twisted or incommensurate stack, on which the spacing and binding depend. The sheets' mixing of states and screening of each other are left out, as are excitons, and an alloy is one ordered cell. All is in VASP, without spin polarisation.", "check_against_measurements": {"summary": "No barrier for electrons was scored against a measurement in this family. Five between dichalcogenides of Mo, W or Pt were missed by 0.07 eV on average (Baranowski 2017, Li 2021, Catanzaro 2023, Zhao 2024, Zhang 2025). The one that was found for another sheet, from MoS₂ into BN, is converted from two measurements for holes that disagree (Xing 2020, Huberich 2026), and the calculation is 1.3 eV under their mean. The barrier for holes failed its check, mostly through doubtful measurements that it missed by up to 2.8 eV, as from WSe₂ into SnS₂ (Zribi 2019). It was 0.4 to 0.5 eV too small into BN from three dichalcogenides (Ulstrup 2019, Sushko 2020, Magorrian 2022), and 0.4 too large from MoSe₂ into PbI₂ (Xiao 2020). From WS₂ into GaS it is 0.97 eV, against 0.58 for stoichiometric GaS and 0.92 for a sulphur-poor film (Lu 2021). The least change below is a guess from those misses. No binding energy was checked.", "properties": {"barrier for electrons": {"bar": "unchecked", "least_change_taken_as_resolved": "0.6 eV"}}, "failed": {"barrier for holes": "an error in a change of 1.12 eV, against a bar of 0.35 and 1.07 for predicting no change, mostly through three doubtful measurements among nine"}}, "caution": "Some of these results are doubtful; see the notes after them.", "first": {"name": "SiH", "formula": "SiH", "structure_type": "a honeycomb capped on both sides", "edges_against_the_facing_vacuum_eV": {"r2SCAN": {"valence": -5.288, "conduction": -2.831}, "HSE06": {"valence": -5.566, "conduction": -2.642}, "HSE06_with_spin_orbit_shift": {"valence": -5.55, "conduction": -2.643}}, "edges_in_this_cell's_zone": ["Γ", "M"], "gap_eV": 2.907, "least_direct_gap_eV": 3.195, "vacuum_rise_from_far_to_facing_side_eV": -0.0, "before_relaxing": {"symbols": ["H", "Si", "Si", "H"], "cell": [[3.7074, 0.0, 0.0], [-1.8537, 3.210703, 0.0], [0.0, 0.0, 17.428893]], "positions": [[0.0, 0.0, 7.0], [0.0, 0.0, 8.42], [-0.0, 2.140468, 9.008893], [-0.0, 2.140468, 10.428893]]}, "relaxed": {"symbols": ["H", "Si", "Si", "H"], "cell": [[3.856507, 0.0, 0.0], [-1.928253, 3.339833, 0.0], [0.0, 0.0, 17.708693]], "positions": [[0.0, 0.0, 7.0], [0.0, 0.0, 8.491607], [0.0, 2.226555, 9.217086], [0.0, 2.226555, 10.708693]]}}, "second": {"name": "PtTeSe", "formula": "PtTeSe", "structure_type": "octahedra, like CdI₂", "edges_against_the_facing_vacuum_eV": {"r2SCAN": {"valence": -5.848, "conduction": -4.722}, "HSE06": {"valence": -5.997, "conduction": -4.565}, "HSE06_with_spin_orbit_shift": {"valence": -5.727, "conduction": -4.596}}, "edges_in_this_cell's_zone": ["Γ", "0.82 Å⁻¹ from Γ"], "gap_eV": 1.131, "least_direct_gap_eV": 1.656, "vacuum_rise_from_far_to_facing_side_eV": 0.883, "before_relaxing": {"symbols": ["Se", "Pt", "Te"], "cell": [[3.6608, 0.0, 0.0], [-1.8304, 3.170346, 0.0], [0.0, 0.0, 17.188142]], "positions": [[-0.0, 2.113564, 7.0], [0.0, 0.0, 8.444454], [1.8304, 1.056782, 10.188142]]}, "relaxed": {"symbols": ["Se", "Pt", "Te"], "cell": [[3.832608, 0.0, 0.0], [-1.916304, 3.319136, 0.0], [0.0, 0.0, 16.727501]], "positions": [[-0.0, 2.212757, 7.0], [-0.0, 0.0, 8.309944], [1.916304, 1.106379, 9.727501]]}}, "alignment": "type II, with electrons in PtTeSe and holes in SiH, 1.04 eV apart", "barriers_from_first_into_second_eV": {"electron": -1.87, "hole": 0.094}, "stack": {"principal_strains": [[-0.0031, -0.0031], [0.0031, 0.0031]], "spacing_A": 2.704, "rigid_binding_meV_per_A2": 8.81, "rise_of_second_sheet_by_the_dipole_eV": 0.083, "before_relaxing": {"symbols": ["H", "Si", "Si", "H", "H", "Si", "Si", "H", "H", "Si", "Si", "H", "H", "Si", "Si", "H", "H", "Si", "Si", "H", "H", "Si", "Si", "H", "H", "Si", "Si", "H", "Se", "Pt", "Te", "Se", "Pt", "Te", "Se", "Pt", "Te", "Se", "Pt", "Te", "Se", "Pt", "Te", "Se", "Pt", "Te", "Se", "Pt", "Te"], "cell": [[10.171792, 0.0, 0.0], [-5.085897, 8.80903, 0.0], [0.0, 0.0, 23.154194]], "positions": [[6.539009, 1.258433, 7.0], [6.539009, 1.258433, 8.491607], [4.35934, 0.838955, 9.217086], [4.35934, 0.838955, 10.708693], [5.812452, 5.033732, 7.0], [5.812452, 5.033732, 8.491607], [3.632783, 4.614254, 9.217086], [3.632783, 4.614254, 10.708693], [2.906226, 2.516866, 7.0], [2.906226, 2.516866, 8.491607], [0.726557, 2.097388, 9.217086], [0.726557, 2.097388, 10.708693], [0.0, 0.0, 7.0], [0.0, 0.0, 8.491607], [2.906226, 8.389553, 9.217086], [2.906226, 8.389553, 10.708693], [2.179669, 6.292165, 7.0], [2.179669, 6.292165, 8.491607], [-0.0, 5.872687, 9.217086], [-0.0, 5.872687, 10.708693], [-0.726557, 3.775299, 7.0], [-0.726557, 3.775299, 8.491607], [7.265566, 3.355821, 9.217086], [7.265566, 3.355821, 10.708693], [-1.453114, 7.550598, 7.0], [-1.453114, 7.550598, 8.491607], [-3.632783, 7.13112, 9.217086], [-3.632783, 7.13112, 10.708693], [2.489669, 5.62321, 13.426693], [1.763113, 7.720598, 14.736637], [0.31, 6.042687, 16.154194], [5.395896, 3.106344, 13.426693], [4.669339, 5.203732, 14.736637], [3.216226, 3.525821, 16.154194], [8.302122, 0.589478, 13.426693], [7.575566, 2.686866, 14.736637], [6.122453, 1.008955, 16.154194], [-1.143114, 4.364777, 13.426693], [-1.86967, 6.462165, 14.736637], [6.849009, 4.784254, 16.154194], [1.763113, 1.847911, 13.426693], [1.036556, 3.945299, 14.736637], [-0.416557, 2.267388, 16.154194], [-0.416557, 8.140075, 13.426693], [3.942783, 1.428433, 14.736637], [-2.596227, 8.559552, 16.154194], [6.122452, 6.881643, 13.426693], [0.31, 0.17, 14.736637], [3.942782, 7.30112, 16.154194]]}, "relaxed": {"symbols": ["H", "Si", "Si", "H", "H", "Si", "Si", "H", "H", "Si", "Si", "H", "H", "Si", "Si", "H", "H", "Si", "Si", "H", "H", "Si", "Si", "H", "H", "Si", "Si", "H", "Se", "Pt", "Te", "Se", "Pt", "Te", "Se", "Pt", "Te", "Se", "Pt", "Te", "Se", "Pt", "Te", "Se", "Pt", "Te", "Se", "Pt", "Te"], "cell": [[10.171792, 0.0, 0.0], [-5.085897, 8.80903, 0.0], [0.0, 0.0, 23.131631]], "positions": [[6.538968, 1.258426, 7.000511], [6.538204, 1.257849, 8.493232], [4.358052, 0.840061, 9.221787], [4.358577, 0.840744, 10.714085], [5.81252, 5.033327, 7.000207], [5.813479, 5.033371, 8.492677], [3.634077, 4.614417, 9.221434], [3.634083, 4.613518, 10.713703], [2.905928, 2.516997, 7.000357], [2.906012, 2.517783, 8.492923], [0.725429, 2.098, 9.219284], [0.723955, 2.098148, 10.711153], [-0.000328, 0.000204, 7.000185], [-8.7e-05, -0.000121, 8.49261], [2.905275, 8.38814, 9.219329], [2.905149, 8.38676, 10.711164], [2.179509, 6.291411, 7.000145], [2.179929, 6.29152, 8.492611], [0.000272, 5.872958, 9.222197], [0.000518, 5.873115, 10.714862], [-0.726826, 3.775872, 7.000209], [-0.727132, 3.775422, 8.49272], [7.266195, 3.354853, 9.222363], [7.266277, 3.355294, 10.714844], [-1.452122, 7.550731, 7.0], [-1.452749, 7.551163, 8.492372], [-3.631642, 7.131257, 9.216276], [-3.630863, 7.132139, 10.707371], [2.488085, 5.625902, 13.414561], [1.763313, 7.719558, 14.719893], [0.310083, 6.04283, 16.129774], [5.393656, 3.104873, 13.411941], [4.668621, 5.202985, 14.721118], [3.215668, 3.524742, 16.131031], [8.302693, 0.594984, 13.418698], [7.575583, 2.688029, 14.720226], [6.123175, 1.008837, 16.131631], [-1.143948, 4.363286, 13.413081], [-1.869278, 6.461742, 14.720385], [6.848191, 4.78453, 16.131266], [1.769104, 1.846528, 13.418952], [1.036393, 3.946751, 14.718995], [-0.416906, 2.268104, 16.13038], [-0.415171, 8.138822, 13.414225], [3.943398, 1.427932, 14.719987], [-2.595778, 8.55947, 16.130897], [6.119074, 6.879017, 13.425535], [0.310203, 0.170516, 14.721532], [3.942885, 7.301254, 16.130242]]}}, "notes_on_the_results": {"warnings": ["One barrier is too near zero for this method to settle the type of alignment."]}, "run_times": ["r²SCAN+rVV10 relaxation of a free sheet in VASP, on 8×8 k-points, 2 runs (3 to 4 atoms): 206 to 278 s each on 16 vCPUs (AMD EPYC).", "r²SCAN and HSE06 bands of a free sheet in VASP, on 12×12 k-points, 2 runs (3 to 4 atoms): 87 to 108 s each on 16 vCPUs (Intel Xeon).", "r²SCAN bands of a free sheet with spin–orbit coupling in VASP, on 24×24 k-points, 2 runs (3 to 4 atoms): 93 to 518 s each on 16 vCPUs (AMD EPYC).", "r²SCAN+rVV10 search for the stack's spacing in VASP, on 2×2 k-points (49 atoms): 318 s on 16 vCPUs (AMD EPYC).", "r²SCAN+rVV10 relaxation of the stack in VASP, on 2×2 k-points (49 atoms): 830 s on 16 vCPUs (Intel Xeon).", "r²SCAN+rVV10 energy and dipole of the stack in VASP, on 2×2 k-points (49 atoms): 639 s on 16 vCPUs (AMD EPYC).", "r²SCAN+rVV10 energy and dipole of the stack's lower sheet in VASP, on 2×2 k-points (28 atoms): 208 s on 16 vCPUs (AMD EPYC).", "r²SCAN+rVV10 energy and dipole of the stack's upper sheet in VASP, on 2×2 k-points (21 atoms): 195 s on 16 vCPUs (AMD EPYC)."]}